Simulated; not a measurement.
{"formula": "In4Se", "space_group": "I4/m", "property": "surface energy and work function", "of": {"face": "(3 1 0)", "termination": "In, with In2Se at 0.17 Å beneath it as cut"}, "method": {"name": "r²SCAN+rVV10 on a slab", "program": "dft"}, "notes": ["The cut breaks 20.4 In–In (3.29 to 3.43 Å) and 8.2 In–Se (3.07 Å) bonds per nm², for the two new faces together.", "The slab is bare and stoichiometric. A learned potential (PET-OMat) chose its cut and starting positions, from which r²SCAN+rVV10 relaxed it."], "caution": "Some of these results are doubtful; see the notes after them.", "values": {"surface_energy_J_per_m2": null, "work_function_eV": null}, "structure": {"cell": {"a": 8.208, "c": 3.774}, "sites": [["In", "8h", 0.2182, 0.4114, 0], ["Se", "2a", 0, 0, 0]], "relaxed_in": "r²SCAN+rVV10", "starting_structure": "a calculated one from the Alexandria database", "slab": {"atoms": 30, "thickness_A": 15.6, "surface_cell": {"a": 3.77, "b": 13.11, "gamma": 81.7}}}, "ground_state": {"method": "r²SCAN+rVV10", "program": "dft", "energy_above_hull_meV_per_atom": 115, "magnetic_order": "none"}, "notes_on_the_results": {"notes": ["More than 3.5 Å below the face, neighbouring atoms move 3.3 Å against each other as the slab relaxes, so it may no longer be a piece of this crystal. So its figures are unreliable, and none is given as a value."], "on_the_method": {"known_error": "None applies, since it gives no value."}}, "run_times": {"this_property": ["The learned potential PET-OMat, first guess at the structure, which DFT may not use (5 atoms): 13 s on 4 vCPUs (AMD EPYC).", "The learned potential PET-OMat, screening and relaxations of candidate slabs, 3 runs (at most 112 atoms): from 37 s (1 face) to 2.4 min (14 faces) on 16 vCPUs (AMD EPYC), summing to 3.9 min.", "r²SCAN+rVV10 relaxation in a fixed cell, 2 runs (cell with vacuum): 44 s (20 atoms, 50 k-points, 11 steps) and 5.5 min (30 atoms, 30 k-points, 36 steps) on 16 vCPUs (AMD EPYC).", "r²SCAN+rVV10 relaxation in a fixed cell (15 atoms, 60 k-points, cell with vacuum, 14 steps): 3.1 min on 4 vCPUs (AMD EPYC 9R45).", "r²SCAN+rVV10 single point, 3 runs (cell with vacuum): from 23 s (15 atoms, 135 k-points) to 2.1 min (30 atoms, 75 k-points) on 16 vCPUs, summing to 2.9 min.", "r²SCAN+rVV10 single point, 3 runs (5 atoms): from 38 s (1,680 k-points) to 55 s (1,620 k-points) on 4 vCPUs, summing to 2.3 min.", "r²SCAN+rVV10 relaxation in a fixed cell (40 atoms, 25 k-points, cell with vacuum, 7 steps): 1.7 min on 16 vCPUs (Intel Xeon).", "r²SCAN+rVV10 single point, 2 runs: 55 s (10 atoms, 896 k-points) and 2.4 min (40 atoms, 56 k-points, cell with vacuum) on 16 vCPUs (Intel Xeon).", "Together these used 5.2 vCPU-hours.", "These runs were for 4 cuts of its faces together."]}}